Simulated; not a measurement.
{"formula": "Y3ScGe2C", "space_group": "Immm", "property": "optical response and colour of a metal", "method": {"name": "r²SCAN", "program": "dft", "known_error": "In our tests on 21 metals, its reflectance near 633 nm missed the measured one by 4 percentage points in the median, but by 19 to 28 in copper, TiN and AuAl₂, and in an earlier test by 38 in VN."}, "notes": ["The spectrum is that of independent particles, without local fields or spin–orbit coupling. The free electrons' damping isn't calculated, but taken as 0.1 eV. The transitions between bands are smeared by 0.1 eV, and their lifetimes, which would smooth peaks and dips, are left out.", "A reflectance is a flat surface's at normal incidence, and the colour is that of its mirror reflection in daylight. They and ε are means over polarisations. The film is free-standing and has that mean ε, and the sunlight is AM1.5G. The sphere is far smaller than the wavelength, and a value for a range is a mean over photon energy."], "caution": "Some of these results are doubtful; see the notes after them.", "structure": {"cell": {"a": 4.434, "b": 4.639, "c": 15.172}, "sites": [["Y", "2a", 0, 0, 0], ["Y", "4j", 0.5, 0, 0.3334], ["Sc", "2c", 0.5, 0.5, 0], ["Ge", "4j", 0.5, 0, 0.1367], ["C", "2d", 0.5, 0, 0.5]], "relaxed_in": "r²SCAN", "starting_structure": "a calculated one from the Alexandria database"}, "values": {"unscreened_plasma_energy_of_free_electrons_eV": null, "polarisation_of_plasmon_and_onset": "none, as they are those of the mean ε", "lowest_plasmon_eV": null, "interband_onset_eV": null, "reflectance_percent": {"450 nm": 42, "550 nm": 48, "633 nm": 48, "650 nm": 47}, "permittivity_at_633_nm": {"ε1": 8.9, "ε2": 18}, "interband_ε2": {"0.5 eV": 21, "0.75 eV": 23, "1 eV": 19, "1.25 eV": 15, "1.5 eV": 15, "2 eV": 19, "3 eV": 9.6, "5 eV": 7.8}, "colour_CIELAB": {"L*": 74, "a*": -1, "b*": 6, "C*": 6}, "sunlight_absorbed_by_an_opaque_piece_percent": 55, "daylight_through_a_10_nm_film_percent": 27, "width_of_hyperbolic_range_eV": 0.0, "absorption_of_a_small_sphere_in_water_um2_per_um3": {"400 to 700 nm": 16, "700 to 1350 nm": 4.7}, "mean_interband_ε2_from_800_to_2500_nm": 18}, "ground_state": {"method": "r²SCAN", "program": "dft", "energy_above_hull_meV_per_atom": 33, "magnetic_order": "none"}, "notes_on_the_results": {"notes": ["In this method it is a semimetal, whose few free carriers depend on how the Fermi level is smeared. Their plasma energy comes out about 1.3 eV (1.2 along a, 1.1 along b and 1.5 along c), which is too rough to count as a value, and the plasmon gets none either.", "Up to 8 eV, the mean ε₂ of the transitions between bands has local peaks of 23 at 0.8 eV, 19 at 2.0 eV and 13 at 4.0 eV. It is already over 1 at 0.3 eV, the lowest energy that is looked at, so no onset is given.", "At 633 nm, depending on the polarisation, it reflects 47% along a, 48% along b and 49% along c, a contrast of 2 points.", "The absorption of a small sphere of it in water has no strong, clear peak between 0.5 and 5 eV, but rises to 60 μm² per μm³ by 5 eV. The sphere's plasmon needs ε₁ near −3.5 and a small ε₂.", "From 4.21 eV to 6.04 eV, ε₁ is negative for one polarisation and positive for another, and that is the widest of several such stretches. But to count as hyperbolic it has to be larger in size than ε₂ in both, and no such range is 0.05 eV wide. Within that stretch it comes nearest at 4.84 eV, where ε is −0.40 + 6.7i along a, −3.3 + 9.0i along b and 1.2 + 7.8i along c."]}, "run_times": {"this_property": ["r²SCAN single point with independent-particle optics (7 atoms, 392 k-points, 196-point k-mesh for the optics, 104 bands, k·p interpolation between the k-points): 60 s on 4 vCPUs (AMD EPYC)."]}}